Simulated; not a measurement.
{"formula": "RbCaCoBr5", "space_group": "C2/c", "property": "band gap", "method": {"name": "HSE06, without phonons or spin–orbit coupling", "program": "dft", "known_error": "In our tests on 44 magnetic insulators of 3d metals, HSE06 missed the measured gap, mostly an edge of absorption, by 0.7 eV on average, and was usually too wide."}, "notes": ["Whether the gap is direct is judged in the zone of the magnetic cell, which is twice as large as the crystal's primitive cell and folds its bands.", "Excitations within a partly filled d shell can absorb light far below this gap.", "The remaining notes are on the crystal's structure and ground state.", "r²SCAN+U+rVV10 can choose the wrong magnetic order, or give one to a crystal that really has none."], "caution": "The crystal's structure or ground state is in some doubt; see the notes after the results.", "structure": {"cell": {"a": 9.349, "b": 12.505, "c": 10.083, "beta": 112.9}, "sites": [["Rb", "4e", 0, 0.3532, 0.25], ["Ca", "4a", 0, 0, 0], ["Co", "4e", 0, 0.6843, 0.25], ["Br", "4e", 0, 0.0891, 0.25], ["Br", "8f", 0.1206, 0.2101, 0.6211], ["Br", "8f", 0.1807, 0.4251, 0.9429]], "relaxed_in": "r²SCAN+U+rVV10 (U = 2.3 eV on Co)", "starting_structure": "a calculated one from the Alexandria database"}, "values": {"band_gap_eV": 4.39, "gap_type": "indirect, but nearly direct", "least_direct_gap_eV": 4.41, "sizes_of_the_largest_moments_within_atomic_spheres_μB": {"Co": 2.63}}, "ground_state": {"method": "r²SCAN+U+rVV10", "program": "dft", "energy_above_hull_meV_per_atom": 45, "band_gap_eV": 3.41, "magnetic_order": "antiferromagnetic", "kind_of_order_is_decided_in_this_method": false}, "notes_on_the_results": {"notes": ["The remaining notes are on the crystal's structure and ground state.", "The magnetic order is undecided, since the lowest states are too close to rank with confidence.", "The gap depends on the order: in r²SCAN+U+rVV10 and on the same k-points, another state, with a net moment of 3.0 μB per formula unit, has a gap that is 0.16 eV narrower."]}, "run_times": {"this_property": ["HSE06 single point with band energies (32 atoms, 6 k-points, bands at 10 k-points, spin-polarised): 1.7 min on 32 vCPUs (Intel Xeon)."]}}